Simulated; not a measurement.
{"series": "RhCl(PF3)2* + B* → Rh(PF3)2* + BCl* on Rh(211)", "what_changes": "the layer that covers the face", "about": "These values are gathered from the members' own records, and the series may have further members that aren't given here. A pair of members is compared in the methods that have both. The methods disagree on it if two put it in opposite orders, each by more than any stated margin, and it's otherwise too close to tell if one is within that margin. Signs are counted likewise. A percentage is null where the mean size is within the margin. Agreement between methods doesn't show that they're right.", "quantities": [{"quantity": "the top above the reactants, in eV", "methods_and_checks": ["Plane-wave PAW DFT. rev-vdW-DF2 made the structures and vibrations, from starts that learned potentials proposed, and r²SCAN+rVV10, optB88-vdW and RPBE are single points on those structures. optB88-vdW is close kin to rev-vdW-DF2, so their agreement shows little. RPBE has no dispersion, so it binds large fragments too weakly, to the slab and to each other. A star marks what is adsorbed. Energies are electronic, with no zero-point energy unless they say so. PET-MAD ran with D3 dispersion. A covered cell keeps its whole layer, and no barrier to getting through that is counted. Against 15 barriers of small molecules on Ru, Rh, Ir and NiAl, derived from measurements (three are those of functionals that match molecular beams, one of them RPBE), the mean absolute error was 0.41 eV (46% of the mean size) in rev-vdW-DF2, 0.50 (55%) in r²SCAN+rVV10, 0.35 (39%) in optB88-vdW and 0.16 (18%) in RPBE. On average rev-vdW-DF2 put the 7 from the gas 0.56 eV (77%) too low, the 5 splittings on the surface 0.29 eV (31%) too low and the 3 recombinations 0.28 eV (22%) too high. In rev-vdW-DF2, 29 differences between them of over 0.2 eV (0.87 on average) were 58% off, and 86% had the right sign. So rev-vdW-DF2 missed our pass mark (0.2 eV and 25%, with differences under 50% off and 85% right in sign). RPBE met it. Trends between faces are barely tested. No measured case had a halogen, a precursor or a large ligand, or was on Mo or a silicide. That check is of clean faces. Among spectators only two values were checked, water's binding among O on Ru and CO's barrier to burning among O on Rh (with 0.44 of a layer, against the measured 0.5), and the mean absolute error was 0.18 eV (20% of the mean size) in rev-vdW-DF2, 0.33 (37%) in r²SCAN+rVV10, 0.18 (21%) in optB88-vdW and 0.27 (30%) in RPBE. These are too few for a pass."], "members": [{"member": "none", "rev-vdW-DF2": 1.43, "r²SCAN+rVV10": 1.63, "optB88-vdW": 1.32, "RPBE": 1.4}, {"member": "B*, 20 in the cell, or 11.2 a nm²", "note": "Its own record lists doubts.", "rev-vdW-DF2": 0.87, "r²SCAN+rVV10": 1.16, "optB88-vdW": 0.66, "RPBE": 0.56}], "agreement": {"margin": 0.05, "all methods but RPBE": {"on_each_member's_sign": {"agree": 2, "disagree": 0}, "on_each_pair's_order": {"agree": 1, "disagree": 0}}, "all methods": {"on_each_member's_sign": {"agree": 2, "disagree": 0}, "on_each_pair's_order": {"agree": 1, "disagree": 0}}, "r²SCAN+rVV10 against rev-vdW-DF2": {"on_each_member's_sign": {"agree": 2, "disagree": 0}, "on_each_pair's_order": {"agree": 1, "disagree": 0}, "mean_difference": 0.245, "mean_absolute_difference_as_percent_of_the_mean_size": 21.3, "mean_absolute_difference_in_changes_between_members_as_percent_of_their_mean_size": 16.1}, "optB88-vdW against rev-vdW-DF2": {"on_each_member's_sign": {"agree": 2, "disagree": 0}, "on_each_pair's_order": {"agree": 1, "disagree": 0}, "mean_difference": -0.16, "mean_absolute_difference_as_percent_of_the_mean_size": 13.9, "mean_absolute_difference_in_changes_between_members_as_percent_of_their_mean_size": 17.9}, "RPBE against rev-vdW-DF2": {"on_each_member's_sign": {"agree": 2, "disagree": 0}, "on_each_pair's_order": {"agree": 1, "disagree": 0}, "mean_difference": -0.17, "mean_absolute_difference_as_percent_of_the_mean_size": 14.8, "mean_absolute_difference_in_changes_between_members_as_percent_of_their_mean_size": 50.0}}}]}